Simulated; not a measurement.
{"fragment": "SiOC(CH3)(CHC(CH3)(O))", "formula": "SiC5H7O2", "face": "Mo(110)", "about": "Part of a network of reactions for the thermal atomic layer deposition of Mo on itself. The slab was cut from the crystal at rev-vdW-DF2's lattice (a = 3.149 Å), and is 6.7 Å thick, with its lowest 50% of atoms held. In rev-vdW-DF2's tests of this slab with Cl, CO and an adatom, a finer k-mesh than the energies' moved an energy of adsorption by up to 0.03 eV (1.5%), a wider cell (where the site was the same) by 0.02 eV (0.8%), and more held layers by 0.02 eV (0.9%), where the percentages are of those energies' mean size. ", "method": "Plane-wave PAW DFT. rev-vdW-DF2 made the structures and vibrations, from starts that learned potentials proposed, and r²SCAN+rVV10, optB88-vdW and RPBE are single points on those structures. optB88-vdW is close kin to rev-vdW-DF2, so their agreement shows little, and RPBE has no dispersion, so it binds large fragments too weakly. A star marks what is adsorbed. Each fragment is alone in its cell on a clean face, where a film that grows is crowded and rough. Energies are electronic, with no zero-point energy unless they say so. The slab is Mo64, with its lowest 32 atoms held, in a cell of 1.12 nm² by 25 Å, with a dipole correction. Its k-mesh is 2×2 shifted for structures and 3×3 for energies, which are extrapolated from a Gaussian smearing of 0.2 eV. Each energy had a search for lower electronic states. rev-vdW-DF2's also tested for a magnet, and the other methods have spin only where it found one. Free molecules and solids were relaxed in rev-vdW-DF2 too, in cells and meshes of their own, and each method has one cutoff for them and the slab. Atoms count as bonded within 1.22 times the sum of their covalent radii plus 0.1 Å, and hollows of different stacking aren't told apart. Wavenumbers are with the slab held still, so by the reduced mass the stretch of a bond to one of its atoms is too low, by up to about half where that atom is much the lighter.", "search": "The learned potential PET-MAD relaxed 112 starts, which were made by docking it at random sites. It then tried 96 changes to the lowest. Another learned potential relaxed 144 more starts. DFT relaxed 5 of the proposed structures.", "known_errors": ["Against 9 binding energies of H, O and small molecules on Ru, Rh and Ir, derived from measurements, the mean absolute error was 0.33 eV (29% of the mean size) in rev-vdW-DF2, 0.49 (43%) in r²SCAN+rVV10, 0.33 (29%) in optB88-vdW and 0.29 (25%) in RPBE. In rev-vdW-DF2, all of them were too strong. RPBE's error is mostly that of NH₃ and two alkanes, which it binds too weakly or not at all. In rev-vdW-DF2, 7 differences between them of over 0.2 eV (0.61 on average) were 25% off, and 100% had the right sign. So rev-vdW-DF2 missed our pass mark (0.2 eV and 25%, with differences under 50% off and 85% right in sign). Trends between faces are barely tested. No measured case had a halogen, a precursor or a large ligand, or was on Mo or a compound.", "A random 75 early fragments were searched again, about three times as hard and from another seed. In rev-vdW-DF2 that found a state over 0.1 eV lower (3% of a mean formation energy) in 6 of them, by at most 0.8 eV. The larger ones among them had had about 50 to 65 starts on PET-MAD, where later ones have 112."], "first_starts_that_became_something_else_on_PET-MAD": {"cyclo[C(CH3)(CHC(CH3)(O))OSi]*": 26, "acac* + Si*": 15, "cyclo[C(CH3)CHC(CH3)OSiO]*": 4, "[CH3][C]1[CH][C]2([CH3])[O][Si]2[O]1*": 1}, "formation_energy_eV": {"reaction": "5 CH4(g) + 2 H2O(g) + SiH4(g) → SiOC(CH3)(CHC(CH3)(O))* + 10.5 H2(g)", "rev-vdW-DF2": 2.07, "r²SCAN+rVV10": 2.51, "optB88-vdW": 2.13, "RPBE": 5.14, "range": "3.07 eV, 104% of their mean size (0.44 eV without RPBE)", "signs": "agree"}, "in_rev-vdW-DF2": {"bonded": "C to 2 Mo (×3); O to 3 Mo; O to 2 Mo; Si to 3 Mo", "bonds_to_the_slab_Å": {"C5–Mo(s)": [2.34, 2.5], "O6–Mo(s)": [2.17, 2.2, 2.27], "C7–Mo(s)": [2.22, 2.44], "C9–Mo(s)": [2.29, 2.67], "O14–Mo(s)": [2.21, 2.26], "Si15–Mo(s)": [2.49, 2.65, 2.7]}, "own_bonds_Å": {"C1–C5": 1.51, "C5–O6": 1.44, "C5–C7": 1.48, "C7–C9": 1.47, "C9–C10": 1.5, "C9–O14": 1.45, "O14–Si15": 1.99}, "bader_charge_e": -1.9, "bader_charges_e": {"C1": 0.03, "C5": 0.18, "O6": -1.1, "C7": -0.33, "C9": 0.19, "C10": 0.04, "O14": -1.2, "Si15": 0.18}, "work_function_eV": {"clean": 4.84, "with_it": 4.21}, "d_band_centre_of_the_bonded_atoms_when_clean_eV": -0.21, "largest_move_of_a_slab_atom_Å": 0.14, "wavenumbers_cm-1": "104 118 123 155 172 188 196 204 223 255 262 276 303 357 370 399 463 473 508 548 680 753 790 898 944 994 1017 1042 1072 1129 1198 1286 1345 1355 1407 1417 1422 1429 2629 2909 2911 2983 2984 3031 3041", "poses_and_their_eV_above_it_on_the_structures_mesh": [["C to 2 Mo (×3); O to 3 Mo; O to 2 Mo; Si to 3 Mo", 0.0], ["C to 2 Mo (×2); O to 2 Mo; H to 1 Mo; C to 1 Mo; O to 1 Mo; Si to 4 Mo", 0.0], ["C to 1 Mo (×2); O to 3 Mo; C to 2 Mo; H to 1 Mo; O to 1 Mo; Si to 3 Mo", 0.13]], "structure_Å": "C1 0.00 0.00 3.19; H2 0.55 -0.92 3.42; H3 0.04 0.68 4.06; H4 -1.05 -0.28 3.01; C5 0.58 0.68 1.97; O6 -0.28 1.72 1.47; C7 1.94 1.26 1.93; H8 2.00 2.35 2.22; C9 3.17 0.47 2.09; C10 3.44 -0.44 3.26; H11 3.52 0.14 4.20; H12 4.39 -0.99 3.10; H13 2.65 -1.19 3.36; O14 4.30 1.33 1.80; Si15 6.28 1.33 1.98; Mo(s) -0.61 0.07 0.06; Mo(s) 2.11 0.00 0.11; Mo(s) -1.59 2.71 0.04; Mo(s) 1.25 2.70 0.10; Mo(s) 4.86 0.09 0.06; Mo(s) 3.92 2.71 0.05; Mo(s) 7.54 0.02 0.06; Mo(s) 6.73 2.74 -0.02"}, "doubts": ["Some of these results are doubtful; see the notes after them."], "notes_on_the_results": {"doubts": ["In DFT 2 of its 5 starts didn't stay whole, and the lowest of those became acac* + Si*, so this minimum may be a high and short-lived one, whose energy is no guide to how strongly the face binds it."]}, "run_times": ["a search for a fragment's poses with the learned potential PET-MAD (79 atoms): 636 s on 16 vCPUs (Intel Xeon).", "relaxations with a learned potential, and not DFT (79 atoms): 27 s on one shared H100.", "rev-vdW-DF2 relaxation of a slab, 6 runs (64 to 79 atoms): 29 to 188 s each on 16 vCPUs (AMD EPYC).", "rev-vdW-DF2 single point on a slab, with a search for lower electronic states, 4 runs (64 to 79 atoms): 20 to 708 s each on 16 vCPUs (AMD EPYC, Intel Xeon).", "r²SCAN+rVV10 single point on a slab, with a search for lower electronic states, 2 runs (64 to 79 atoms): 166 to 295 s each on 16 vCPUs (AMD EPYC, Intel Xeon).", "optB88-vdW single point on a slab, with a search for lower electronic states, 2 runs (64 to 79 atoms): 41 to 57 s each on 16 vCPUs (AMD EPYC).", "RPBE single point on a slab, with a search for lower electronic states, 2 runs (64 to 79 atoms): 45 to 49 s each on 16 vCPUs (AMD EPYC).", "rev-vdW-DF2 force constants of an adsorbate by finite differences in the DFT code, 3 runs (79 atoms): 410 to 1,184 s each on 16 vCPUs (AMD EPYC, Intel Xeon)."]}